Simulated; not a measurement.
{"material": "amorphous Nb₀.₈Y₀.₂O₂.₃ on monolayer WSe₂", "family": "amorphous insulators on monolayer channels", "design": {"channel": "WSe2", "host": "Nb", "guest": "Y", "share": 0.2, "nitrogen": 0}, "what": "one periodic stack of amorphous Nb₀.₈Y₀.₂O₂.₃ and monolayer WSe₂, with two interfaces", "formula": "Nb29W12Y7H8O87Se24", "method": "A stack is periodic, with one perfect trigonal prismatic sheet of 12 formula units between the two faces of a film of the insulator. The film was melted and quenched alone by the learned potential PET-MAD, with every mass set to 25 u, and four hydrogens on each face, which extra anions balance (two H₂O in an oxide). Restraints kept it within 21 Å, the anions apart, and each hydrogen on an anion near its face. That potential, with D3's dispersion, laid the sheet on the film and set the stack's height. Then r²SCAN+rVV10 relaxed its atoms for up to about eight steps at Γ, and r²SCAN at one other k-point lined up the sheet and the film's middle by the potentials at their atoms. The insulator's edges are medians over 6 cells of the glass alone, which PET-MAD quenched and r²SCAN relaxed. They are from PBE0 with 1/ε∞ of exact exchange, in one snapshot of PET-MAD's zero-point and 300 K vibrations. The sheet is cut from the 2H crystal, as r²SCAN+rVV10 relaxes that. Its edges are the free sheet's in HSE06, each moved as spin–orbit coupling moves r²SCAN's. The code is our DFT code, but for the crystal, the spin–orbit shifts and the glass's ε∞, which are VASP's.", "check_against_measurements": {"summary": "This method failed its check, against 20 barriers for holes by photoemission on MoS₂ and WS₂ of one or more layers. A change of insulator was 1.31 eV off (root mean square), where 0.5 was allowed and predicting no change gives 1.28. The values were 1.0 eV off, and the worst, one each of TiO₂ and ZnO, 2.5 eV. Three changes of channel on silica were 0.95 eV off, against 0.57. Six conduction edges by internal photoemission were from 0.4 eV too low to 1.4 eV too high. These figures are from before hydrogen was tethered to the anions in the melt. The channel's gap, which the barrier for electrons subtracts, is unchecked, as are the density, the permittivity and the bonds.", "properties": {}}, "caveats": ["The barriers rest on the dipoles of the film's faces, which the potential and the assumed amount of hydrogen set, and the standard errors leave that out. The potential feels no long-range field, and nothing keeps a film unpolarised. So a stack's barriers are for the film's middle, between faces whose own can differ by 2 eV. An insulator that is grown on a sheet may meet it quite differently, and its screening of the sheet's gap isn't included.", "A stack has a gap if r²SCAN gives it over 0.3 eV at its one k-point. The others are averaged in, and the mean is unsound if they are the majority.", "By our own rule, a cell is partly crystallised if its cations' strongest Bragg peak is over half a perfect crystal's. Glassy ones have 0.15 to 0.4 of it, and some lie between.", "The hybrid's gaps of these glasses can miss those of real films by about 2 eV either way. Silica's is 9.9 eV against a measured 8.9 (Afanas'ev and Stesmans, 2000).", "The quick quench leaves defects in some films, such as molecules of water, or silicon with under four anions."], "this_stack": {"electron_barrier_ev": -0.186, "hole_barrier_ev": 3.726, "r2scan_gap_at_one_k_point_ev": 1.281}, "mean_of_all_stacks": {"electron_barrier_ev": -0.048, "hole_barrier_ev": 3.588, "percent_with_a_gap": 100.0}, "partly_crystallised": false, "strongest_bragg_peak_of_the_cations": 0.323, "closest_pair_across_without_hydrogen": {"atoms": "Se–O", "angstrom": 3.04}, "hydrogens_on_no_anion": 0, "oxygens_with_two_or_more_hydrogens": 1, "quench_ps": 15.0, "structure_from_learned_potential": {"lattice_angstrom": [[11.424, 0.0, 0.0], [-5.712, 9.894, 0.0], [0.0, 0.0, 24.986]], "sites_fractional": [["W", 0.1595, 0.6555, 0.0624], ["Se", 0.828, 0.3246, 0.9965], ["Se", 0.8274, 0.323, 0.1302], ["W", 0.3275, 0.9922, 0.0622], ["Se", 0.9916, 0.6553, 0.9975], ["Se", 0.9951, 0.6573, 0.1298], ["W", 0.1606, 0.1572, 0.0632], ["Se", 0.8281, 0.8238, 0.9964], ["Se", 0.8275, 0.8244, 0.1295], ["W", 0.3272, 0.4903, 0.0626], ["Se", 0.9943, 0.1572, 0.9963], ["Se", 0.9938, 0.157, 0.1297], ["W", 0.4958, 0.8238, 0.0617], ["Se", 0.1603, 0.4897, 0.9959], ["Se", 0.161, 0.4908, 0.1294], ["W", 0.4942, 0.3242, 0.0631], ["Se", 0.1592, 0.99, 0.9968], ["Se", 0.1615, 0.9906, 0.1297], ["W", 0.6609, 0.6575, 0.0631], ["Se", 0.3273, 0.3232, 0.9963], ["Se", 0.3274, 0.3244, 0.1297], ["W", 0.8275, 0.9907, 0.0628], ["Se", 0.4946, 0.6563, 0.9958], ["Se", 0.494, 0.6578, 0.1291], ["W", 0.6613, 0.1576, 0.063], ["Se", 0.3267, 0.8241, 0.9957], ["Se", 0.3292, 0.8243, 0.1268], ["W", 0.8269, 0.4896, 0.064], ["Se", 0.4953, 0.1584, 0.9964], ["Se", 0.4936, 0.1573, 0.1291], ["W", 0.9939, 0.8237, 0.0634], ["Se", 0.6617, 0.4908, 0.9968], ["Se", 0.6602, 0.491, 0.13], ["W", 0.9942, 0.3237, 0.0631], ["Se", 0.6621, 0.9917, 0.9958], ["Se", 0.6602, 0.9899, 0.1291], ["O", 0.4356, 0.4911, 0.7413], ["O", 0.777, 0.9829, 0.862], ["Nb", 0.0303, 0.3724, 0.474], ["Nb", 0.1748, 0.3881, 0.3556], ["O", 0.0215, 0.5506, 0.6229], ["O", 0.6823, 0.6917, 0.2492], ["O", 0.3085, 0.1118, 0.782], ["O", 0.5101, 0.9561, 0.8551], ["O", 0.2317, 0.4249, 0.6475], ["Nb", 0.3908, 0.4175, 0.6682], ["O", 0.6964, 0.512, 0.7894], ["O", 0.9089, 0.8808, 0.6352], ["O", 0.299, 0.254, 0.4789], ["O", 0.1786, 0.0016, 0.2978], ["O", 0.4314, 0.1565, 0.6331], ["O", 0.7912, 0.802, 0.4635], ["Y", 0.8159, 0.1468, 0.3813], ["O", 0.2764, 0.8571, 0.3536], ["O", 0.814, 0.9946, 0.5437], ["O", 0.059, 0.0404, 0.499], ["O", 0.4635, 0.0178, 0.7316], ["Nb", 0.6173, 0.1792, 0.3045], ["O", 0.9344, 0.4016, 0.5391], ["O", 0.3786, 0.5118, 0.5115], ["Nb", 0.0219, 0.7956, 0.6901], ["O", 0.0728, 0.8073, 0.4696], ["O", 0.8642, 0.6414, 0.5441], ["O", 0.504, 0.8062, 0.5266], ["Nb", 0.2937, 0.9583, 0.6042], ["O", 0.0596, 0.6393, 0.3271], ["O", 0.2022, 0.4087, 0.4364], ["O", 0.6728, 0.7289, 0.7221], ["O", 0.9945, 0.8221, 0.3578], ["Nb", 0.661, 0.4153, 0.378], ["O", 0.6953, 0.9583, 0.4383], ["Y", 0.0793, 0.6643, 0.5443], ["O", 0.4977, 0.3501, 0.41], ["O", 0.6812, 0.9103, 0.6346], ["O", 0.0934, 0.7108, 0.7323], ["Nb", 0.7174, 0.6048, 0.5051], ["O", 0.0629, 0.5541, 0.4621], ["O", 0.0009, 0.3493, 0.3879], ["O", 0.7741, 0.5893, 0.3421], ["O", 0.3612, 0.4513, 0.3689], ["O", 0.8084, 0.1696, 0.6069], ["O", 0.7091, 0.2809, 0.3826], ["Nb", 0.2373, 0.7, 0.7738], ["Nb", 0.6928, 0.3366, 0.7773], ["O", 0.5977, 0.7046, 0.8325], ["Nb", 0.1172, 0.8068, 0.2943], ["O", 0.7226, 0.3726, 0.6169], ["O", 0.2531, 0.6216, 0.5823], ["O", 0.0868, 0.7693, 0.8916], ["O", 0.0652, 0.1387, 0.6008], ["O", 0.4265, 0.7581, 0.7762], ["O", 0.2646, 0.8596, 0.807], ["O", 0.3585, 0.3219, 0.5897], ["O", 0.7651, 0.25, 0.7324], ["Nb", 0.5487, 0.3018, 0.5835], ["O", 0.9545, 0.7538, 0.2554], ["Nb", 0.8745, 0.3545, 0.6098], ["O", 0.5679, 0.1733, 0.5476], ["O", 0.1839, 0.0408, 0.4094], ["Y", 0.1012, 0.1174, 0.7475], ["Nb", 0.2089, 0.9818, 0.48], ["Nb", 0.1643, 0.542, 0.6599], ["O", 0.781, 0.2004, 0.2934], ["O", 0.8556, 0.6505, 0.679], ["O", 0.6018, 0.3352, 0.3041], ["O", 0.1191, 0.3271, 0.5281], ["O", 0.3803, 0.9999, 0.4492], ["O", 0.9387, 0.1009, 0.696], ["O", 0.8846, 0.192, 0.4682], ["Y", 0.5166, 0.8618, 0.6942], ["Y", 0.6209, 0.0082, 0.5624], ["O", 0.5865, 0.4219, 0.5236], ["O", 0.1363, 0.5013, 0.742], ["O", 0.2646, 0.8714, 0.5343], ["O", 0.5696, 0.0307, 0.3578], ["O", 0.1717, 0.6032, 0.8388], ["O", 0.8866, 0.417, 0.8024], ["O", 0.9452, 0.0512, 0.401], ["Y", 0.7083, 0.69, 0.637], ["O", 0.0067, 0.9048, 0.7419], ["O", 0.6339, 0.6687, 0.5527], ["O", 0.4761, 0.6335, 0.6363], ["O", 0.2574, 0.0745, 0.552], ["O", 0.9816, 0.3587, 0.6735], ["Nb", 0.9549, 0.3363, 0.7549], ["Nb", 0.0747, 0.0316, 0.3505], ["O", 0.568, 0.5935, 0.4446], ["O", 0.1274, 0.2185, 0.328], ["Nb", 0.3972, 0.0351, 0.833], ["O", 0.5613, 0.4566, 0.6431], ["O", 0.3242, 0.042, 0.8927], ["O", 0.2284, 0.9825, 0.6783], ["Nb", 0.6167, 0.7717, 0.4188], ["O", 0.4964, 0.0619, 0.2529], ["O", 0.1833, 0.5094, 0.304], ["O", 0.2878, 0.2449, 0.698], ["Nb", 0.8206, 0.7572, 0.3021], ["Nb", 0.3849, 0.4214, 0.4454], ["O", 0.7728, 0.5254, 0.4404], ["O", 0.441, 0.9299, 0.6192], ["O", 0.6728, 0.9639, 0.7599], ["Nb", 0.6106, 0.8862, 0.8226], ["Nb", 0.8794, 0.0256, 0.6313], ["O", 0.2476, 0.8234, 0.2425], ["Nb", 0.4165, 0.9083, 0.3967], ["Nb", 0.3943, 0.125, 0.7136], ["Nb", 0.1977, 0.2214, 0.5509], ["O", 0.294, 0.7068, 0.6895], ["Nb", 0.6028, 0.605, 0.774], ["Nb", 0.4273, 0.6467, 0.5628], ["O", 0.9065, 0.9461, 0.3032], ["O", 0.0077, 0.229, 0.7894], ["O", 0.4401, 0.7562, 0.4103], ["Nb", 0.8836, 0.9955, 0.4772], ["Y", 0.9772, 0.648, 0.4057], ["O", 0.5563, 0.2982, 0.725], ["O", 0.1151, 0.805, 0.616], ["O", 0.58, 0.2163, 0.8271], ["O", 0.6764, 0.7711, 0.3529], ["H", 0.1343, 0.5614, 0.3095], ["H", 0.2551, 0.7747, 0.2123], ["H", 0.5898, 0.6666, 0.2561], ["H", 0.4072, 0.9831, 0.2466], ["H", 0.0476, 0.7706, 0.8577], ["H", 0.8538, 0.0644, 0.8484], ["H", 0.165, 0.8596, 0.8945], ["H", 0.1469, 0.6487, 0.8659]]}, "structure_after_r2scan": {"lattice_angstrom": [[11.424, 0.0, 0.0], [-5.712, 9.894, 0.0], [0.0, 0.0, 24.986]], "sites_fractional": [["W", 0.1546, 0.6169, 0.0609], ["Se", 0.8224, 0.2852, 0.9948], ["Se", 0.8226, 0.2848, 0.1286], ["W", 0.3226, 0.9533, 0.061], ["Se", 0.9878, 0.6171, 0.9947], ["Se", 0.9897, 0.6182, 0.1287], ["W", 0.1556, 0.1186, 0.0615], ["Se", 0.8233, 0.7854, 0.9943], ["Se", 0.8232, 0.7857, 0.1281], ["W", 0.3222, 0.4517, 0.0611], ["Se", 0.9893, 0.1187, 0.9945], ["Se", 0.9889, 0.1184, 0.1284], ["W", 0.491, 0.7856, 0.0608], ["Se", 0.1554, 0.4511, 0.9941], ["Se", 0.156, 0.4517, 0.1282], ["W", 0.4896, 0.2857, 0.0613], ["Se", 0.1545, 0.9515, 0.9951], ["Se", 0.156, 0.9521, 0.1284], ["W", 0.6566, 0.6188, 0.0612], ["Se", 0.3224, 0.2848, 0.9944], ["Se", 0.3226, 0.2855, 0.1282], ["W", 0.8226, 0.952, 0.0613], ["Se", 0.4897, 0.6183, 0.9942], ["Se", 0.4894, 0.6184, 0.1278], ["W", 0.656, 0.1183, 0.0617], ["Se", 0.3225, 0.7856, 0.9942], ["Se", 0.3232, 0.7846, 0.1261], ["W", 0.8225, 0.4517, 0.0619], ["Se", 0.4909, 0.1194, 0.9946], ["Se", 0.4889, 0.1191, 0.1279], ["W", 0.9892, 0.7846, 0.0617], ["Se", 0.6567, 0.4521, 0.9946], ["Se", 0.6558, 0.4522, 0.1285], ["W", 0.9894, 0.2852, 0.0615], ["Se", 0.6566, 0.9526, 0.9942], ["Se", 0.6561, 0.9515, 0.1284], ["O", 0.434, 0.5006, 0.7418], ["O", 0.7745, 0.0004, 0.8652], ["Nb", 0.0332, 0.3832, 0.4742], ["Nb", 0.1796, 0.4006, 0.3564], ["O", 0.022, 0.5598, 0.6239], ["O", 0.6861, 0.7077, 0.2522], ["O", 0.308, 0.1218, 0.7818], ["O", 0.5046, 0.9641, 0.8563], ["O", 0.2349, 0.4358, 0.647], ["Nb", 0.3918, 0.4259, 0.6695], ["O", 0.6948, 0.5237, 0.7895], ["O", 0.9116, 0.8911, 0.6354], ["O", 0.3009, 0.2648, 0.4794], ["O", 0.1822, 0.0119, 0.2989], ["O", 0.4337, 0.1663, 0.6341], ["O", 0.7945, 0.8143, 0.4657], ["Y", 0.8195, 0.1568, 0.382], ["O", 0.2742, 0.8669, 0.3559], ["O", 0.8179, 0.0072, 0.5451], ["O", 0.0634, 0.0528, 0.5007], ["O", 0.4642, 0.0259, 0.7311], ["Nb", 0.6249, 0.1941, 0.3049], ["O", 0.9364, 0.4091, 0.5405], ["O", 0.3802, 0.5208, 0.5134], ["Nb", 0.0246, 0.8058, 0.6902], ["O", 0.0738, 0.8172, 0.4703], ["O", 0.8667, 0.6514, 0.5454], ["O", 0.508, 0.8161, 0.5278], ["Nb", 0.2973, 0.9693, 0.6047], ["O", 0.0613, 0.6506, 0.3263], ["O", 0.2068, 0.4223, 0.437], ["O", 0.6716, 0.7387, 0.7232], ["O", 0.9933, 0.8326, 0.3576], ["Nb", 0.664, 0.4282, 0.378], ["O", 0.6987, 0.9708, 0.4404], ["Y", 0.0811, 0.6741, 0.5454], ["O", 0.501, 0.3623, 0.4113], ["O", 0.6835, 0.9196, 0.6355], ["O", 0.0951, 0.7204, 0.7321], ["Nb", 0.7213, 0.6166, 0.5059], ["O", 0.0638, 0.5637, 0.463], ["O", 0.0048, 0.3597, 0.3895], ["O", 0.778, 0.6014, 0.342], ["O", 0.3659, 0.4648, 0.3702], ["O", 0.8105, 0.1797, 0.6089], ["O", 0.7161, 0.2969, 0.3832], ["Nb", 0.2381, 0.7111, 0.7754], ["Nb", 0.693, 0.3499, 0.7775], ["O", 0.6005, 0.7193, 0.8335], ["Nb", 0.1223, 0.8182, 0.2926], ["O", 0.7227, 0.3836, 0.617], ["O", 0.2548, 0.6322, 0.5831], ["O", 0.0573, 0.7607, 0.8818], ["O", 0.0676, 0.1487, 0.6016], ["O", 0.4262, 0.7668, 0.7781], ["O", 0.2638, 0.8707, 0.8069], ["O", 0.3607, 0.3296, 0.5904], ["O", 0.7667, 0.2686, 0.7299], ["Nb", 0.5486, 0.3114, 0.5838], ["O", 0.9599, 0.7683, 0.2556], ["Nb", 0.8747, 0.3646, 0.6111], ["O", 0.5675, 0.182, 0.5483], ["O", 0.184, 0.0484, 0.4104], ["Y", 0.1037, 0.128, 0.7507], ["Nb", 0.2107, 0.9912, 0.4806], ["Nb", 0.1659, 0.5515, 0.6606], ["O", 0.7872, 0.2119, 0.2948], ["O", 0.8576, 0.6613, 0.6796], ["O", 0.6053, 0.3485, 0.3055], ["O", 0.1216, 0.3369, 0.5283], ["O", 0.383, 0.0123, 0.4506], ["O", 0.9418, 0.1089, 0.6973], ["O", 0.8872, 0.2022, 0.4693], ["Y", 0.5183, 0.869, 0.6962], ["Y", 0.6244, 0.019, 0.5635], ["O", 0.589, 0.433, 0.5242], ["O", 0.136, 0.5101, 0.7419], ["O", 0.2671, 0.8807, 0.5346], ["O", 0.5716, 0.047, 0.3594], ["O", 0.1657, 0.613, 0.8392], ["O", 0.8854, 0.4261, 0.803], ["O", 0.9476, 0.061, 0.4025], ["Y", 0.7099, 0.7007, 0.6383], ["O", 0.0109, 0.9159, 0.7419], ["O", 0.6359, 0.6782, 0.5538], ["O", 0.4784, 0.6451, 0.6373], ["O", 0.2613, 0.085, 0.5523], ["O", 0.9849, 0.3672, 0.6735], ["Nb", 0.9555, 0.3483, 0.7555], ["Nb", 0.0764, 0.0412, 0.3503], ["O", 0.5705, 0.6059, 0.4462], ["O", 0.1317, 0.2295, 0.3302], ["Nb", 0.3953, 0.0455, 0.8347], ["O", 0.5622, 0.4679, 0.6435], ["O", 0.3176, 0.0528, 0.8924], ["O", 0.2305, 0.9927, 0.6776], ["Nb", 0.6193, 0.7844, 0.4206], ["O", 0.5028, 0.0764, 0.2545], ["O", 0.1849, 0.5203, 0.3053], ["O", 0.2863, 0.2528, 0.6981], ["Nb", 0.8245, 0.7698, 0.302], ["Nb", 0.3888, 0.4328, 0.4464], ["O", 0.7765, 0.5416, 0.4408], ["O", 0.4436, 0.9399, 0.6199], ["O", 0.6716, 0.9749, 0.7623], ["Nb", 0.6113, 0.8993, 0.8256], ["Nb", 0.8815, 0.0358, 0.6325], ["O", 0.2527, 0.8355, 0.2419], ["Nb", 0.4177, 0.9213, 0.3973], ["Nb", 0.3965, 0.1347, 0.7144], ["Nb", 0.199, 0.2314, 0.5515], ["O", 0.2952, 0.7162, 0.6905], ["Nb", 0.6008, 0.6164, 0.7758], ["Nb", 0.4292, 0.6566, 0.5641], ["O", 0.9121, 0.9604, 0.3029], ["O", 0.0058, 0.2399, 0.7902], ["O", 0.4438, 0.7709, 0.4106], ["Nb", 0.8873, 0.0075, 0.4784], ["Y", 0.9806, 0.6602, 0.405], ["O", 0.5551, 0.3094, 0.725], ["O", 0.1181, 0.8151, 0.6162], ["O", 0.5783, 0.2262, 0.8259], ["O", 0.6886, 0.79, 0.3565], ["H", 0.1362, 0.573, 0.31], ["H", 0.2693, 0.7896, 0.2125], ["H", 0.6039, 0.6521, 0.2328], ["H", 0.4135, 0.9996, 0.2467], ["H", 0.0291, 0.7752, 0.8472], ["H", 0.8534, 0.0833, 0.8541], ["H", 0.133, 0.8486, 0.8909], ["H", 0.1253, 0.6536, 0.8625]]}, "definitions": "The barrier for holes is the channel's valence edge less the insulator's, and that for electrons is the insulator's conduction edge less the channel's. By our own rule, the glass's valence edge passes over one filled level for every 20 anions, which in oxides usually puts it 0.2 to 0.7 eV under the highest, and with nitrogen can put it further. Its conduction edge passes over up to as many empty levels that are spread over fewer than ten atoms.", "run_times": ["r²SCAN and HSE06 on the channel in our DFT code, 2 runs (3 to 12 atoms): 24 to 45 s each on 16 vCPUs (AMD EPYC, Intel Xeon).", "melt, quench and vibrations of the glass with PET-MAD, 6 runs (99 atoms): 2,454 to 2,585 s each on 4 vCPUs (AMD EPYC).", "r²SCAN relaxation of the glass in our DFT code, 6 runs (99 atoms): 217 to 1,347 s each on 16 vCPUs (AMD EPYC, Intel Xeon).", "levels of the glass in our DFT code, once with HSE06 and twice with dielectric-dependent PBE0, 6 runs (99 atoms): 314 to 1,065 s each on 16 vCPUs (AMD EPYC, Intel Xeon).", "melt and quench of the film with PET-MAD, 16 runs (131 atoms): 2,088 to 4,476 s each on 4 vCPUs (AMD EPYC).", "relaxation of the sheet on the film with PET-MAD and D3, 16 runs (167 atoms): 264 to 765 s each on 4 vCPUs (AMD EPYC, Intel Xeon).", "r²SCAN+rVV10 relaxation of the stack in our DFT code, 16 runs (167 atoms): 78 to 166 s each on 16 vCPUs (AMD EPYC)."]}